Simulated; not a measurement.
{"formula": "KEuHgSb", "space_group": "F-43m", "property": "effective masses", "method": {"name": "r²SCAN+rVV10 without spin–orbit coupling or phonons, as the bare bands' conductivity masses, averaged over each edge's carriers at 300 K", "program": "The DFT code and BoltzTraP2 26.3.1", "known_error": "We have no test on magnets, whose masses depend strongly on the functional."}, "notes": ["The distance to the next band is the least at one k-point, among the states within 0.1 eV of the edge.", "A density-of-states mass is that of one band with both spins which would hold as many carriers.", "Spin–orbit coupling on its heavy atoms can change the masses markedly.", "The moments are held in their order, which a real crystal may have lost at 300 K. Another order, even of nearly the same energy, can halve or double a heavy mass.", "r²SCAN+rVV10 puts europium's filled 4f states too high, so the holes here may be theirs where a real crystal's aren't.", "Coordinates of k are in the reciprocal axes of the conventional cell.", "The remaining notes are on the crystal's structure and ground state.", "r²SCAN can make the volume of a compound of divalent Eu 5% too small.", "r²SCAN puts europium's filled 4f states too high, so the real gap may be much wider than r²SCAN's.", "The ground state's two gaps alone don't show whether spin–orbit coupling has inverted the bands.", "With spin–orbit coupling a gap in r²SCAN+rVV10 is usually too narrow, unless the bands are inverted, so it needn't be nearer the real one than the gap without.", "r²SCAN+rVV10 can choose the wrong magnetic order, or give one to a crystal that really has none."], "caution": "Some of these results are doubtful; see the notes after them.", "structure": {"cell": {"a": 7.917}, "sites": [["K", "4a", 0, 0, 0], ["Eu", "4b", 0.5, 0.5, 0.5], ["Hg", "4c", 0.25, 0.25, 0.25], ["Sb", "4d", 0.75, 0.75, 0.75]], "relaxed_in": "r²SCAN+rVV10", "starting_structure": "a calculated one from the Alexandria database"}, "values": {"electron_mass_mₑ": 0.2, "electron_density_of_states_mass_mₑ": 0.97, "effective_density_of_conduction_states_at_300_K_per_cm3": 2.4e+19, "conduction_bottom_at": "near k = (0.39, 0, 0)", "distance_to_the_next_conduction_band_of_its_spin_eV": 0.6, "distance_to_the_conduction_bottom_of_the_other_spin_eV": 0.25, "hole_mass_mₑ": 1.1, "hole_density_of_states_mass_mₑ": 4.7, "effective_density_of_valence_states_at_300_K_per_cm3": 2.6e+20, "valence_top_at": "near k = (0.32, 0.3, 0.28)", "distance_to_the_next_valence_band_of_its_spin_eV": 0.14, "distance_to_the_valence_top_of_the_other_spin_eV": 0.59}, "ground_state": {"method": "r²SCAN+rVV10", "program": "dft", "energy_above_hull_meV_per_atom": 48, "magnetic_order": "ferromagnetic"}, "notes_on_the_results": {"notes": ["The gap of these bands, 0.41 eV, is well under HSE06's, 1.09, so a light band's mass is probably too light."]}, "run_times": {"this_property": ["r²SCAN+rVV10 single point with band energies, 3 runs (4 atoms, 432 k-points, spin-polarised): from 16 s (bands at 1 k-point) to 45 s (bands at 112 k-points) on 4 vCPUs (Intel Xeon), summing to 83 s.", "r²SCAN+rVV10 single point with band energies, 4 runs (4 atoms, 432 k-points, spin-polarised): from 8 s (bands at 245 k-points) to 28 s (bands at 320 k-points) on 16 vCPUs, summing to 80 s.", "BoltzTraP2, band interpolation and Boltzmann transport (4 atoms, 11 bands, 583 irreducible k-points): 20 s on 4 vCPUs (AMD EPYC).", "Together these used 28 vCPU-minutes."]}}